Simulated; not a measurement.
{"formula": "Ca2LaMn2O7", "space_group": "I4/mmm", "property": "relaxed structure and formation energy", "method": {"name": "r²SCAN+U (U = 1.7 eV on Mn)", "program": "dft", "known_error": "On oxides and halides with a U in our tests, it missed measured formation enthalpies by 0.03 eV per atom and volumes by 1% on average. Its competing phases and elements may have used any of our builds. Put on one zero, their energies agreed within 0.13 meV per atom in nine of ten, but about one magnetic run in fifty ended in another state."}, "notes": ["A learned potential took the relaxation's first steps, and DFT finished it. No distortion of lower symmetry was looked for, except any that an order of spins or orbitals brings, so the crystal may be unstable against one.", "The hull is built from a list of measured and predicted phases of these elements, in the same method. Most of those were relaxed by a learned potential and then loosely by DFT, which in a few left the potential's cell as it was.", "The energies of the metals with a U, and of O₂, F₂ and Cl₂, each have a shift that is fitted to measured formation enthalpies.", "The states at the Fermi level are averaged over about 0.1 eV.", "A label such as O1 counts that element's sites, in the structure's order.", "The formation energy is relative to fcc Ca, double hcp La, Mn's fitted energy and O₂'s fitted energy.", "The relaxed crystal is itself among the listed phases, one from the Materials Project.", "r²SCAN+U can choose the wrong magnetic order, or give one to a crystal that really has none."], "caution": "Some of these results are doubtful; see the notes after them.", "structure": {"cell": {"a": 3.83, "c": 19.325}, "sites": [["Ca", "4e", 0, 0, 0.1851], ["La", "2a", 0, 0, 0], ["Mn", "4e", 0, 0, 0.3975], ["O", "2b", 0, 0, 0.5], ["O", "4e", 0, 0, 0.3007], ["O", "8g", 0, 0.5, 0.097]], "relaxed_in": "r²SCAN+U (U = 1.7 eV on Mn)", "before_relaxation": {"source": "a calculated one from the Alexandria database", "space_group": "I4/mmm", "cell": {"a": 3.88, "c": 19.49}, "sites": [["Ca", "4e", 0, 0, 0.1852], ["La", "2a", 0, 0, 0], ["Mn", "4e", 0, 0, 0.3976], ["O", "2b", 0, 0, 0.5], ["O", "4e", 0, 0, 0.3001], ["O", "8g", 0, 0.5, 0.0964]]}}, "values": {"formation_energy_eV_per_atom": -2.872, "energy_above_hull_meV_per_atom": 13, "band_gap_eV": 0.0, "states_at_fermi_level_per_eV_per_atom": 0.07, "unenhanced_sommerfeld_coefficient_mJ_per_K2_per_mol_of_atoms": 0.15, "density_g_per_cm3": 5.16, "volume_Å3_per_atom": 11.81, "magnetic_order": "ferromagnetic", "kind_of_order_is_decided_in_this_method": false, "net_moment_μB_per_formula_unit": 7.0, "dimensions_of_bonding": 3, "is_polar": false, "nearest_neighbours_Å": {"Mn–O": 1.87, "Ca–O": 2.23, "La–O": 2.68}, "neighbours": {"Ca": "9 O (1 at 2.23, 4 at 2.56 and 4 at 2.72 Å)", "La": "12 O (8 at 2.68 and 4 at 2.71 Å) [LaO₁₂ cuboctahedron]", "Mn": "6 O (1 at 1.87, 4 at 1.92 and 1 at 1.98 Å) [MnO₆ octahedron, angles 87 to 93°]", "O1": "2 Mn at 1.98 Å (180° apart) and 4 La at 2.71 Å", "O2": "1 Mn at 1.87 Å and 5 Ca (1 at 2.23 and 4 at 2.72 Å)", "O3": "2 Mn at 1.92 Å (174° apart), 2 Ca at 2.56 Å and 2 La at 2.68 Å"}, "shortest_distances_of_other_pairs_Å": {"Ca–Mn": 3.14, "La–Mn": 3.36, "Ca–La": 3.58, "Ca–Ca": 3.69, "La–La": 3.83, "Mn–Mn": 3.83}, "lowest_mixture_of_other_formulas": [{"formula": "CaLa2Mn3O9", "space_group": "Pnma", "share_of_atoms": 0.625, "formation_energy_eV_per_atom": -2.878, "structure_is_by_analogy": true}, {"formula": "Ca2MnO4", "space_group": "I4_1/acd", "share_of_atoms": 0.292, "formation_energy_eV_per_atom": -2.784, "structure_is_from": "the Materials Project"}, {"formula": "CaO", "space_group": "Fm-3m", "share_of_atoms": 0.083, "formation_energy_eV_per_atom": -3.293, "structure_is_from": "the Materials Project"}], "energy_above_that_mixture_meV_per_atom": 13}, "notes_on_the_results": {"notes": ["Through its 9 O, Ca shares faces with 4 Ca, 1 La and 4 Mn, edges with 4 Ca, and corners with 4 Ca, 4 La and 1 Mn. Through its 12 O, La shares faces with 2 Ca, 4 La and 8 Mn, and corners with 8 Ca and 4 La. Through its 6 O, Mn shares faces with 4 Ca and 4 La, and corners with 1 Ca and 5 Mn (Mn–O–Mn 174 to 180°).", "Another structure of this formula, one from OQMD in space group Cmcm, lies 10 meV per atom below the crystal. That structure has a formation energy of −2.882 eV per atom and 11.9 Å³ per atom, and is listed with 24 atoms in its primitive cell. On its own mesh of k-points, that structure's gap is zero in r²SCAN+U (a full calculation may find another magnetic order, and a gap that differs by about 1 eV).", "The magnetic order is undecided, since the lowest states are too close to rank with confidence.", "The Mn ions lie on a symmetry axis and, by a rough count from the net moment, may have their d level partly filled, and no run started from a Jahn–Teller distortion that alternates from ion to ion. So r²SCAN+U could have missed a gap that needs such a distortion, or an order of the orbitals or charges.", "Occupations of the d shells' natural orbitals, out of 1 for each spin, with U = 1.7 eV on Mn: Mn, majority 1.00, 0.99 × 2, 0.70, 0.55 and minority 0.26, 0.23, 0.11 × 2, 0.10.", "The electrons with a U may settle in several states, and this is the lowest that a search found in this cell.", "The crystal comes out as a metal with its U, which suits insulators: a U favours moments, and an order of charges or orbitals that would open a gap can be missed."]}, "run_times": {"relaxation_and_ground_state": ["The learned potential PET-OMat, first guess at the structure, which DFT may not use (12 atoms): 9 s on 4 vCPUs (AMD EPYC).", "r²SCAN+U single point, 9 runs (spin-polarised): from 8 s (12 atoms, 49 k-points, light settings) to 21 s (24 atoms, 100 k-points, light settings) on 4 vCPUs (AMD EPYC), summing to 2.1 min.", "r²SCAN+U single point, 9 runs (spin-polarised): from 10 s (12 atoms, 576 k-points, light settings) to 42 s (48 atoms, 144 k-points, light settings) on 16 vCPUs (AMD EPYC), summing to 2.4 min.", "r²SCAN+U search for the lowest filling of the orbitals, 2 runs (12 atoms, 25 k-points, spin-polarised, light settings): 9 to 39 s each on 4 vCPUs (AMD EPYC).", "r²SCAN+U relaxation, 2 runs (spin-polarised): 16 s (12 atoms, 256 k-points, 6 steps) and 30 s (24 atoms, 392 k-points, 5 steps) on 16 vCPUs (AMD EPYC).", "r²SCAN+U single point (12 atoms, 243 k-points, light settings): 12 s on 4 vCPUs (AMD EPYC).", "r²SCAN+U single point with band energies, 2 runs (12 atoms, 784 k-points, spin-polarised): 11 s (bands at 7 k-points) and 20 s (bands at 157 k-points) on 16 vCPUs (AMD EPYC).", "Together these used 72 vCPU-minutes."]}}